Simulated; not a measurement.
{"formula": "MnPtGa", "space_group": "P6_3/mmc", "property": "relaxed structure and ground state", "method": {"name": "r²SCAN", "program": "ABINIT 10.8.3", "in_general": "The crystal is relaxed with density functional theory in ABINIT, a plane-wave PAW code, using r²SCAN, a meta-GGA functional, with spin. DFT starts from a learned potential's guess (PET-MAD or PET-OMat) where that lies near the starting structure, and from the starting structure too where the guess goes far. A few collinear magnetic orders are tried wherever a moment survives, and the relaxation keeps the starting symmetry unless such an order lowers it. All this is at 0 K, for perfectly ordered crystals, without zero-point energy, spin–orbit coupling, a Hubbard U or long-range dispersion forces. ABINIT's PAW files are the JTH set, which was made with PBE.", "caveats": ["In our tests r²SCAN made most magnetic metals' net moments too large, a few by over half. A weak moment can be several times too large, and even a large one may not be real."]}, "notes": ["In our tests r²SCAN made most magnetic metals' net moments too large, a few by over half. A weak moment can be several times too large, and even a large one may not be real."], "structure": {"cell": {"a": 4.328, "c": 5.588}, "sites": [["Mn", "2a", 0, 0, 0], ["Pt", "2c", "1/3", "2/3", 0.25], ["Ga", "2d", "1/3", "2/3", 0.75]], "relaxed_in": "r²SCAN", "starting_structure": "a measured one from the Crystallography Open Database", "before_relaxation": {"space_group": "P6_3/mmc", "cell": {"a": 4.328, "c": 5.576}, "sites": [["Mn", "2a", 0, 0, 0], ["Pt", "2c", "1/3", "2/3", 0.25], ["Ga", "2d", "1/3", "2/3", 0.75]]}}, "values": {"volume_Å3_per_atom": 15.11, "density_g_per_cm3": 11.71, "formation_energy_eV_per_atom": -0.661, "band_gap_eV": 0.0, "magnetic_order": "ferromagnetic", "net_spin_moment_μB_per_formula_unit": 4.06, "largest_atomic_spin_moment_μB": 4.04}, "measured": ["Measured at an unlisted temperature: a = 4.328 Å and c = 5.576 Å (Journal of the Less-Common Metals 99, 125, 1984; COD 1523336). The relaxed volume is 0.2% larger."], "notes_on_the_results": {"notes": ["Relaxed MnPtGa: space group P6_3/mmc, 6 atoms in the primitive cell, 15.11 Å³ per atom, 11.71 g/cm³", "Neighbours: Mn has 2 Mn at 2.79 Å, 6 Pt at 2.86 Å and 6 Ga at 2.86 Å. Pt has 5 Ga (3 at 2.50 and 2 at 2.79 Å) and 6 Mn at 2.86 Å. Ga has 5 Pt (3 at 2.50 and 2 at 2.79 Å) and 6 Mn at 2.86 Å. The shortest Pt–Pt distance is 3.75 Å and Ga–Ga 3.75 Å.", "Formation energy: −0.661 eV per atom, from antiferromagnetic δ-Mn (space group Im-3m, lower in r²SCAN than its usual form), fcc Pt (space group Fm-3m) and α-Ga (space group Cmce).", "Magnetism: ferromagnetic, with a net moment of 4.06 μB per formula unit (μ₀M = 1.043 T). The moments within atomic spheres, whose radii are about 0.4 of each atom's shortest bond and so grow with it, are Mn 4.04, Pt 0.12, Ga −0.07 μB.", "No state is clearly lower than this one, of those found from six collinear starts. On the structure relaxed from parallel spins, rougher runs with fewer k-points give the states these energies in meV per Mn, by the share of Mn–Mn pairs that are opposed: parallel, 0; half at 2.80 Å and none at 4.32 Å, +28; all at 2.80 Å and none at 4.32 Å, +36; none at 2.80 Å and 2/3 at 4.32 Å, +59. An order that turns over less often, as with two layers up and two down, or unevenly, as with one spin in four, lies closer to parallel spins, at +28 meV per Mn in the rougher runs, but isn't counted as the best other state. The list leaves out further states, from +93 up.", "Band gap (r²SCAN): none, so it is a metal. The density of states at the Fermi level, averaged over about 0.1 eV, is 0.31 per eV per atom. Its spin polarisation is 1%, in favour of the minority spin."]}, "run_times": {"this_calculation": ["ABINIT, r²SCAN single point, 10 runs (spin-polarised): from 4.1 min to 76 min (both of those: 6 atoms, 384 k-points, light settings) on 16 vCPUs, summing to 3.4 h.", "The learned potential PET-OMat, finite-difference Hessian to precondition DFT's relaxation, 4 runs: from 8 s (6 atoms) to 11 s (12 atoms) on 4 vCPUs (AMD EPYC), summing to 39 s.", "ABINIT, r²SCAN relaxation, 4 runs (spin-polarised): from 8.7 min (6 atoms, 567 k-points, 2 steps) to 35 min (12 atoms, 240 k-points, 3 steps) on 16 vCPUs, summing to 88 min.", "ABINIT, r²SCAN single point with band energies (6 atoms, 567 k-points, bands at 114 k-points, spin-polarised): 5.3 min on 16 vCPUs (AMD EPYC).", "Together these used 79 vCPU-hours."]}}